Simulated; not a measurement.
{"formula": "C26H24N6O4", "space_group": "P-1", "property": "refractive index and optical absorption", "method": {"name": "r²SCAN+rVV10 by independent particles, moved to HSE06's gap, without excitons, local fields, phonons or spin–orbit coupling", "program": "dft", "known_error": "In our tests on three crystals of molecules or rare-gas atoms the refractive index was 6 to 9% too high, partly because their relaxed cells are denser than the measured ones."}, "notes": ["Local fields, which are strong in a molecule or a molecular ion, would lower the index most along its bonds, and can halve the birefringence, though they hardly changed a carbonate's.", "The onsets rest on HSE06's gap, which is too narrow in such crystals, and leave out excitons, which lower a real edge and so take back much of that error, or reverse it. In our two tests, that gap lay 0.3 and 0.4 eV above the measured edge of absorption.", "The remaining notes are on the crystal's structure and ground state.", "In a crystal of molecules, the gap in r²SCAN+rVV10 was typically 35 to 45% narrower than by G₀W₀ in our tests."], "structure": {"cell": {"a": 6.292, "b": 6.92, "c": 13.872, "alpha": 86.97, "beta": 99.3, "gamma": 113.12}, "sites": [["C", "2i", 0.1065, 0.309, 0.2943], ["C", "2i", 0.0761, 0.7354, 0.9034], ["C", "2i", 0.1384, 0.249, 0.1288], ["C", "2i", 0.1151, 0.6014, 0.5024], ["C", "2i", 0.1083, 0.6754, 0.7382], ["C", "2i", 0.2292, 0.2719, 0.2277], ["C", "2i", 0.1992, 0.6961, 0.8364], ["C", "2i", 0.2824, 0.2299, 0.7319], ["C", "2i", 0.3029, 0.8245, 0.1987], ["C", "2i", 0.3655, 0.2455, 0.8313], ["C", "2i", 0.3872, 0.8431, 0.2975], ["C", "2i", 0.4075, 0.1863, 0.6684], ["C", "2i", 0.4257, 0.779, 0.1337], ["H", "2i", 0.1793, 0.3294, 0.3712], ["H", "2i", 0.1227, 0.2519, 0.7035], ["H", "2i", 0.143, 0.8454, 0.1703], ["H", "2i", 0.2303, 0.219, 0.0753], ["H", "2i", 0.1913, 0.2246, 0.5462], ["H", "2i", 0.2046, 0.6461, 0.6865], ["H", "2i", 0.2586, 0.014, 0.5387], ["H", "2i", 0.2721, 0.2793, 0.8831], ["H", "2i", 0.2941, 0.8783, 0.349], ["H", "2i", 0.3961, 0.2612, 0.2532], ["H", "2i", 0.3643, 0.683, 0.8632], ["H", "2i", 0.4629, 0.2596, 0.5259], ["O", "2i", 0.0902, 0.7727, 0.4849], ["O", "2i", 0.3041, 0.5782, 0.5233], ["N", "2i", 0.1536, 0.7603, 0.0047], ["N", "2i", 0.3251, 0.1696, 0.5641], ["N", "2i", 0.3516, 0.7548, 0.0321]], "relaxed_in": "r²SCAN+rVV10", "starting_structure": "a measured one from the Crystallography Open Database"}, "values": {"refractive_index_at_long_wavelengths": 1.86, "electronic_permittivity": 3.54, "refractive_index_at_589_nm": 1.96, "refractive_index_at_589_nm_by_polarisation": {"at 33° from b": 1.56, "at 28° from a": 1.9, "at 35° from c": 2.42}, "birefringence_at_long_wavelengths": 0.65, "birefringence_at_589_nm": 0.856, "abbe_number": 9.4, "onset_of_direct_absorption_at_1_per_μm_eV": 3.1, "onset_above_band_gap_eV": 0.08, "onset_of_direct_absorption_at_10_per_μm_eV": 3.39, "direct_absorption_at_589_nm_per_μm": 0, "efficiency_of_an_ideal_solar_cell_0.5_μm_thick_by_direct_absorption_percent": 3.2}, "ground_state": {"method": "r²SCAN+rVV10", "program": "dft", "energy_above_hull_meV_per_atom": 229, "magnetic_order": "none"}, "notes_on_the_results": {"notes": ["Every transition is moved up by 0.93 eV, which makes the least direct gap 3.02 eV, as in HSE06. That is also its band gap.", "The transition across r²SCAN+rVV10's least direct gap, at Γ, is forbidden or nearly so: its Kane energy 2|p|²/m is under 0.01 eV. The first transition at that point whose mean Kane energy is 1 eV or more lies 0.49 eV higher.", "Some polarisation reaches 1 per μm at 3.08 eV, and at 4.10 eV all of them do, a spread of 1.02 eV. The first polarisation lies at 33° from c and the last nearly perpendicular to the ac plane, 74° apart.", "Up to 10 eV, the mean ε₂, smoothed by 0.1 eV, has peaks of 6.1 at 3.5 eV, 1.5 at 5.5 eV, 6.5 at 6.4 eV and 1.1 at 8.9 eV.", "The mean indices, the absorption, its onsets and the efficiency are from n and k averaged over the three principal polarisations, whose permittivities are the eigenvalues of the complex tensor. The electronic permittivity is the mean of those eigenvalues in the static limit, and so needn't be the mean index squared.", "Sunlight (AM1.5G) offers 1.7 mA/cm² above the band gap of 3.02 eV, of which a film 500 nm thick on a mirror, with no reflection at its front, absorbs 1.3. With only the radiative loss of a perfect absorber with that gap, a film's efficiency would be 3.2%.", "The remaining notes are on the crystal's structure and ground state.", "Its volume ends 6% smaller than in the measured structure from which it began. The calculation leaves out thermal and zero-point expansion."]}, "run_times": {"this_property": ["HSE06 single point with band energies (60 atoms, 24 k-points, bands at 4 k-points): 83 s on 32 vCPUs (Intel Xeon).", "r²SCAN+rVV10 single point with independent-particle optics (60 atoms, 32 k-points, 229 bands, k·p interpolation between the k-points): 39 s on 16 vCPUs (Intel Xeon).", "r²SCAN+rVV10 single point with independent-particle optics (60 atoms, 32 k-points, 1 k-point for the optics, 77 empty bands): 31 s on 16 vCPUs (Intel Xeon).", "Together these used 63 vCPU-minutes."]}}